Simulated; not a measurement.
{"formula": "Ba6Au3Sn", "space_group": "P2_1/m", "property": "orbital make-up of the electronic states", "method": {"name": "r²SCAN, with Löwdin's projections of the states", "program": "our DFT code", "known_error": "In our tests on 61 crystals, our DFT code and VASP agreed within 0.05 eV on a centre and 1 point on a share nine times in ten, but another choice of orbitals often changes a share by 10 to 60% of itself, and typically moves a centre by 0.1 eV, or by 0.3 for an early metal's d and 0.7 for a metal's p."}, "notes": ["Our DFT code projects the states on free atoms' orbitals, made orthogonal by Löwdin's method, and our own script averages over energy, so counts and shares are approximate.", "A shell's centre is the mean energy of the middle 80% of its filled states, over all its element's atoms, and its marks are the means around their 10% and 90% points. Its count includes its share of the bonds, so a formally empty shell has one too.", "Energies are from the Fermi level, and states are counted down to −12 eV, or −17 for Ba 5p, Sn 5s and Sn 5p. A shell may have gaps between its marks, so its centre is a mean and needn't be a level. Weight in a distant band can pull a mark far out, and the centre too.", "Densities of states are of both spins, and are converged to about 5%, except beside narrow peaks and in dips. Those at the Fermi level are averaged over about 0.1 eV, so beside a steep edge they take in its tail.", "The rest of the states lies in shells that aren't named, such as most elements' outer s, or in no orbital, as between the atoms. Most metals' empty p shells aren't projected on, so their neighbours' counts and shares take in part of that weight.", "The empty d shell of Ba is projected on for the shares, and not for the counts.", "The d shell of Ba is wide enough to take in part of the neighbours' states, so its weight at the Fermi level can be too high.", "These states are calculated without spin–orbit coupling, which would split Au 5d, Ba 5p and Sn 5p."], "values": {"filled_shells": {"Ba 5p": {"electrons_per_atom": 6.0, "centre_eV": -14.41, "lower_mark_eV": -14.7, "upper_mark_eV": -14.1}, "Au 5d": {"electrons_per_atom": 9.9, "centre_eV": -4.75, "lower_mark_eV": -4.9, "upper_mark_eV": -4.6}, "Sn 5s": {"electrons_per_atom": 1.8, "centre_eV": -6.42, "lower_mark_eV": -6.6, "upper_mark_eV": -5.5}, "Sn 5p": {"electrons_per_atom": 4.2, "centre_eV": -0.94, "lower_mark_eV": -1.9, "upper_mark_eV": -0.3}}, "states_at_the_fermi_level_per_eV_per_atom": 0.68, "mean_states_per_eV_per_atom_in_ranges_from_the_fermi_level": {"−1.5 to 0 eV": 0.67, "−0.3 to 0 eV": 0.66, "0 to 0.3 eV": 0.69, "0 to 1.5 eV": 1.19}, "shares_at_the_fermi_level_percent": {"Ba 5d": 59, "Sn 5p": 11, "Au 5d": 1, "the rest": 29}, "states_at_the_fermi_level_per_eV_per_atom_of_its_element": {"Ba 5d": 0.68, "Au 5d": 0.022, "Sn 5s": 0.029, "Sn 5p": 0.73}}, "structure": {"cell": {"a": 13.335, "b": 4.95, "c": 13.772, "beta": 109.49}, "sites": [["Ba", "2e", 0.0271, 0.25, 0.3901], ["Ba", "2e", 0.1052, 0.25, 0.9423], ["Ba", "2e", 0.385, 0.25, 0.5415], ["Ba", "2e", 0.5781, 0.25, 0.9001], ["Ba", "2e", 0.6951, 0.25, 0.242], ["Ba", "2e", 0.7644, 0.25, 0.7277], ["Au", "2e", 0.06, 0.25, 0.1657], ["Au", "2e", 0.3435, 0.25, 0.9233], ["Au", "2e", 0.8161, 0.25, 0.497], ["Sn", "2e", 0.446, 0.25, 0.2973]], "relaxed_in": "r²SCAN", "starting_structure": "a calculated one from the Alexandria database"}, "ground_state": {"method": "r²SCAN", "program": "our DFT code", "energy_above_hull_meV_per_atom": 65, "magnetic_order": "none"}, "notes_on_the_results": {"notes": ["Within 1.5 eV of the Fermi level the density of states, per eV and atom and averaged over about 0.1 eV, is highest (1.64) at +1.15 eV. Within 1.5 eV of the Fermi level it is lowest (0.53) at −1.25 eV."]}, "run_times": {"this_property": ["Our DFT code, r²SCAN single point with density of states, 2 runs (20 atoms, 63 k-points, 390-point k-mesh for the density of states): 5.1 to 7.2 min each on 16 vCPUs (Intel Xeon).", "Of these, the runs added for the analysis of the shells (methods run: r²SCAN) used 1.9 vCPU-hours.", "Of these, the runs added for the analysis of the Fermi level (methods run: r²SCAN) used 82 vCPU-minutes.", "A calculation may also rest on runs that weren't added for it."]}}